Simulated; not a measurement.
{"material": "amorphous SiO₂/largely crystalline HfO₂ with an oxide layer of 50% Ge and 50% La", "family": "dipole layers between amorphous silica and largely crystalline hafnia", "design": {"dopant": "Ge", "codopant": "La", "share": 50}, "added_cations_1e14_per_cm2": {"Ge": 3.63, "La": 3.63}, "method": "Learned potentials made this structure. NEP89 quenched the two films, and PET-MAD relaxed them, and then, with every mass set to 25 u, melted the middle of the stack at 5000 K, held it at 3200 K for 4.5 ps, cooled it to 1400 K in 9 ps and then to 100 K, and relaxed it. r²SCAN at 500 eV (PAW, Γ point, dipole correction) then relaxed it for up to 12 steps, towards 0.12 eV/Å. Atoms tagged 0 stayed where the potentials put them, and those tagged 2 moved as one body. The undoped stacks' and crystalline oxides' values were calculated beforehand in the DFT code, with the same PAW files. A threshold shift is the vacuum step of a blank, which is the same stack with a layer of HfO₂, less this stack's.", "check_against_measurements": "This method missed its check: for six elements, differences between mean shifts were 0.32 V off, where 0.25 was allowed and predicting no change gives 0.44. That supports a large change's direction, and not its size. The other quantities are unchecked. No measured shift was compared for Ge.", "limits": "There is no silicon channel, gate metal or fixed charge, and the layer was put at the interface by hand. The potentials have no explicit long-range electrostatics. PET-MAD's energies favour large dipoles more than r²SCAN's do, so it probably exaggerates differences between layers. The slab's free faces can set its gap. The melt's height is fixed by an assumed volume for each oxide, which the added thickness mostly repeats.", "note": "This is one small glass. Its step scatters from glass to glass by 0.6 to 1.2 V, depending on the layer, so only the mean of many is a prediction. A state's shares are as the DFT code divides it among the atoms, and another division would give other shares.", "zero_of_the_shifts": "The blank only adds HfO₂ to HfO₂, which should shift nothing, yet its vacuum step lies 0.26 ± 0.05 V from that of the stack with no layer, for an unknown cause. So the zero of these shifts is unsure by about that much, and those from the blank were mostly more negative than the measured ones.", "threshold_shift_of_all_cells_V": {"mean": -0.325, "standard_error": 0.071, "cells": 128, "mean_from_the_stack_with_no_layer": -0.06}, "r2SCAN": {"vacuum_step_hafnia_less_silica_eV": -1.38, "slab_gap_eV": 4.19, "highest_filled_state_shares": {"O": 0.95, "Si": 0.0, "Hf": 0.05, "Ge": 0.0, "La": 0.0}, "lowest_empty_state_shares": {"O": 0.42, "Si": 0.0, "Hf": 0.33, "Ge": 0.07, "La": 0.17}, "threshold_shift_V": 0.104, "largest_force_left_eV_per_angstrom": 0.119, "dopants": {"Ge": {"effective_coordination_number": 4.06, "oxygen_bond_angstrom": 1.77, "share_of_its_oxygens_on_Si": 0.29, "share_of_its_oxygens_on_Hf": 0.53}, "La": {"effective_coordination_number": 5.57, "oxygen_bond_angstrom": 2.468, "share_of_its_oxygens_on_Si": 0.3, "share_of_its_oxygens_on_Hf": 0.65}}, "Si_O_Si_bridges": 42, "oxygens_on_one_Si": 12, "O_O_bonds": 0}, "structure_from_the_learned_potentials": {"cell_angstrom": [10.5, 10.5, 29.0], "elements": "O O O O O O Si O Si Si Si O O O O O Si Si Si O O O O O O Si Si Si O O O Si O O O O Si O O O O Si O O O O Si Si O O Si Si O O Si O O O O O Si Si Si Si O O O Si O O O Si O O Hf O O Hf Hf Hf O O O Hf O O O O Hf O O O Hf O O Hf O O O O Hf O Hf O O Hf O O O O O O Hf Hf Hf O Hf Hf O O O Hf Hf O Hf O O O Hf O Hf O O O O O O O O Hf Hf O O Hf Ge O Ge La O La O La O O Ge O O La O O O O O O Ge O", "tags": "0100011001001011101011011001110111101000011011110111000011000001101010102222111211211221221221212221112212222111221111111222111212112121212222111111111111111111111111", "positions_angstrom": [[2.609, 7.785, 8.11], [8.228, 1.264, 10.806], [5.663, 5.964, 8.327], [4.306, 8.141, 6.162], [8.296, 1.01, 5.999], [5.971, 1.513, 17.07], [7.729, 10.246, 11.22], [8.242, 5.737, 7.322], [5.286, 4.387, 8.261], [9.738, 1.745, 10.914], [10.488, 8.053, 6.276], [6.395, 3.799, 7.252], [2.535, 1.537, 11.849], [2.153, 3.563, 5.542], [5.454, 3.788, 9.764], [1.607, 9.937, 8.449], [2.312, 4.705, 11.552], [8.825, 5.439, 5.836], [1.323, 8.393, 8.789], [3.838, 4.085, 7.599], [4.368, 0.946, 10.008], [3.894, 4.594, 11.683], [0.274, 1.742, 5.832], [7.621, 10.249, 12.814], [4.109, 1.701, 15.166], [6.728, 1.001, 6.329], [0.624, 3.317, 6.076], [4.26, 9.682, 14.052], [8.712, 9.009, 10.805], [0.185, 0.513, 10.451], [6.477, 1.127, 7.957], [5.578, 0.299, 9.104], [10.135, 1.9, 12.494], [6.455, 10.077, 10.255], [5.13, 2.359, 12.0], [6.797, 8.0, 7.346], [0.943, 3.346, 9.146], [1.538, 8.068, 5.758], [9.853, 0.628, 8.026], [2.889, 5.972, 6.087], [6.051, 10.086, 5.905], [0.899, 7.397, 11.688], [1.678, 1.926, 8.912], [4.785, 4.361, 5.182], [4.365, 10.405, 12.613], [1.826, 4.358, 10.032], [4.112, 1.167, 11.606], [0.714, 0.635, 8.936], [9.567, 6.902, 5.538], [10.082, 3.06, 10.033], [5.628, 1.286, 15.504], [8.502, 7.406, 10.949], [9.976, 4.324, 5.506], [4.895, 9.647, 8.227], [7.15, 6.618, 8.139], [6.222, 2.207, 5.345], [2.003, 6.237, 11.862], [1.287, 8.261, 10.38], [7.487, 4.775, 5.073], [0.604, 3.731, 7.63], [3.409, 4.463, 6.065], [5.507, 8.925, 6.908], [6.265, 3.812, 5.631], [5.303, 3.865, 11.395], [4.322, 8.066, 14.017], [0.049, 7.833, 7.928], [6.496, 4.606, 12.156], [2.859, 7.511, 6.527], [7.827, 6.846, 9.594], [9.984, 9.557, 5.927], [9.958, 6.758, 11.311], [9.77, 0.587, 6.42], [8.842, 3.758, 21.913], [1.849, 9.009, 21.92], [7.093, 10.423, 22.398], [3.593, 1.363, 23.927], [1.133, 1.589, 14.564], [5.366, 0.995, 18.88], [2.43, 3.486, 18.856], [5.344, 2.51, 23.501], [9.448, 4.56, 19.357], [9.458, 2.733, 16.665], [3.598, 9.054, 23.878], [2.468, 1.109, 16.125], [7.436, 7.779, 19.739], [1.846, 6.287, 22.11], [7.095, 6.614, 23.922], [1.494, 5.271, 18.24], [7.094, 5.173, 22.397], [1.845, 3.759, 21.916], [8.62, 4.674, 14.037], [5.347, 3.756, 21.914], [3.594, 10.422, 22.402], [9.144, 1.928, 19.729], [8.844, 9.007, 21.916], [10.141, 8.801, 16.926], [0.096, 6.614, 23.925], [5.343, 1.036, 22.113], [7.095, 1.364, 23.923], [9.621, 7.875, 18.624], [8.352, 6.134, 18.748], [1.854, 2.893, 16.934], [8.843, 2.511, 23.498], [3.596, 3.805, 23.872], [8.968, 10.372, 17.982], [1.847, 7.758, 23.502], [1.845, 1.037, 22.112], [0.094, 1.365, 23.925], [3.596, 6.612, 23.923], [6.699, 2.791, 19.44], [8.98, 5.929, 16.864], [3.42, 5.01, 20.126], [0.094, 10.424, 22.401], [3.595, 5.173, 22.396], [8.794, 9.431, 19.763], [5.542, 10.146, 15.036], [5.376, 4.485, 19.413], [2.34, 7.641, 14.61], [5.158, 4.274, 15.233], [2.513, 5.571, 15.028], [7.185, 5.037, 20.346], [5.345, 7.759, 23.498], [1.845, 2.51, 23.5], [0.094, 9.055, 23.876], [5.602, 8.569, 19.872], [3.928, 10.28, 20.222], [1.37, 1.82, 19.251], [8.844, 1.034, 22.11], [3.038, 6.586, 18.514], [5.343, 9.008, 21.914], [2.126, 10.262, 19.287], [6.939, 10.358, 20.225], [5.345, 6.285, 22.108], [4.239, 2.666, 19.305], [7.092, 9.056, 23.873], [3.95, 4.63, 17.688], [7.095, 3.807, 23.874], [3.422, 0.578, 17.839], [0.092, 3.806, 23.872], [0.094, 5.174, 22.398], [8.845, 7.759, 23.501], [8.845, 6.286, 22.111], [0.164, 10.117, 20.189], [10.134, 1.55, 18.099], [8.296, 3.396, 20.078], [8.697, 9.102, 15.641], [1.348, 2.171, 12.964], [6.295, 8.04, 16.072], [4.857, 6.83, 19.347], [7.348, 4.094, 15.968], [0.969, 7.606, 16.027], [0.364, 4.802, 16.171], [2.835, 9.789, 14.9], [6.924, 1.903, 14.775], [4.0, 5.236, 15.976], [6.626, 5.354, 17.919], [1.526, 3.886, 12.732], [8.808, 0.657, 14.41], [6.695, 6.382, 14.721], [5.632, 9.462, 18.13], [2.234, 8.353, 18.764], [0.893, 10.486, 17.175], [7.601, 7.073, 12.246], [1.084, 8.13, 13.124], [7.404, 5.663, 13.263], [3.994, 6.962, 16.61]]}, "structure_after_r2SCAN": {"cell_angstrom": [10.5, 10.5, 29.0], "elements": "O O O O O O Si O Si Si Si O O O O O Si Si Si O O O O O O Si Si Si O O O Si O O O O Si O O O O Si O O O O Si Si O O Si Si O O Si O O O O O Si Si Si Si O O O Si O O O Si O O Hf O O Hf Hf Hf O O O Hf O O O O Hf O O O Hf O O Hf O O O O Hf O Hf O O Hf O O O O O O Hf Hf Hf O Hf Hf O O O Hf Hf O Hf O O O Hf O Hf O O O O O O O O Hf Hf O O Hf Ge O Ge La O La O La O O Ge O O La O O O O O O Ge O", "tags": "0100011001001011101011011001110111101000011011110111000011000001101010102222111211211221221221212221112212222111221111111222111212112121212222111111111111111111111111", "positions_angstrom": [[2.609, 7.785, 8.11], [8.154, 1.31, 10.602], [5.663, 5.964, 8.327], [4.306, 8.141, 6.162], [8.296, 1.01, 5.999], [5.602, 1.927, 16.83], [7.655, 10.334, 11.147], [8.242, 5.737, 7.322], [5.286, 4.387, 8.261], [9.646, 1.811, 10.779], [10.488, 8.053, 6.276], [6.395, 3.799, 7.252], [2.416, 1.73, 11.712], [2.153, 3.563, 5.542], [5.458, 3.807, 9.76], [1.613, 9.977, 8.377], [2.302, 4.824, 11.485], [8.825, 5.439, 5.836], [1.325, 8.441, 8.749], [3.838, 4.085, 7.599], [4.289, 1.058, 9.895], [3.883, 4.712, 11.646], [0.274, 1.742, 5.832], [7.572, 10.427, 12.73], [3.797, 1.955, 14.88], [6.728, 1.001, 6.329], [0.624, 3.317, 6.076], [4.063, 9.917, 13.938], [8.642, 9.104, 10.722], [0.153, 0.581, 10.432], [6.477, 1.127, 7.957], [5.521, 0.341, 9.081], [9.963, 2.086, 12.35], [6.322, 10.13, 10.285], [5.037, 2.43, 11.95], [6.797, 8.0, 7.346], [0.963, 3.369, 9.13], [1.538, 8.068, 5.758], [9.853, 0.628, 8.026], [2.889, 5.972, 6.087], [6.051, 10.086, 5.905], [0.862, 7.497, 11.609], [1.687, 1.943, 8.905], [4.785, 4.361, 5.182], [4.155, 10.513, 12.453], [1.848, 4.405, 9.974], [3.981, 1.3, 11.479], [0.72, 0.657, 8.922], [9.567, 6.902, 5.538], [10.059, 3.122, 9.936], [5.33, 1.617, 15.26], [8.48, 7.505, 10.894], [9.976, 4.324, 5.506], [4.895, 9.647, 8.227], [7.15, 6.618, 8.139], [6.222, 2.207, 5.345], [1.994, 6.366, 11.715], [1.247, 8.405, 10.338], [7.487, 4.775, 5.073], [0.604, 3.731, 7.63], [3.409, 4.463, 6.065], [5.507, 8.925, 6.908], [6.265, 3.812, 5.631], [5.272, 3.935, 11.379], [4.213, 8.308, 13.958], [0.049, 7.833, 7.928], [6.489, 4.656, 12.125], [2.859, 7.511, 6.527], [7.82, 6.869, 9.577], [9.984, 9.557, 5.927], [9.928, 6.846, 11.239], [9.77, 0.587, 6.42], [8.444, 4.138, 21.622], [1.451, 9.389, 21.629], [6.694, 10.802, 22.107], [3.194, 1.743, 23.636], [0.851, 1.721, 14.376], [4.999, 1.352, 18.634], [2.063, 3.796, 18.621], [4.946, 2.89, 23.21], [9.1, 4.944, 19.145], [9.122, 2.969, 16.384], [3.199, 9.434, 23.587], [2.192, 1.376, 15.924], [7.016, 8.162, 19.437], [1.447, 6.667, 21.819], [6.697, 6.993, 23.632], [1.135, 5.548, 17.951], [6.696, 5.552, 22.106], [1.446, 4.139, 21.625], [8.594, 4.892, 14.023], [4.949, 4.136, 21.623], [3.195, 10.802, 22.111], [8.783, 2.303, 19.427], [8.446, 9.387, 21.626], [9.881, 9.052, 16.746], [-0.303, 6.993, 23.634], [4.944, 1.415, 21.822], [6.696, 1.744, 23.632], [9.271, 8.207, 18.445], [7.994, 6.504, 18.521], [1.487, 3.138, 16.705], [8.445, 2.89, 23.207], [3.197, 4.185, 23.581], [8.64, 10.694, 17.702], [1.448, 8.138, 23.212], [1.446, 1.417, 21.821], [-0.305, 1.745, 23.634], [3.198, 6.991, 23.632], [6.351, 3.188, 19.15], [8.664, 6.254, 16.67], [3.014, 5.373, 19.867], [-0.304, 10.804, 22.11], [3.196, 5.552, 22.106], [8.382, 9.793, 19.476], [5.327, 10.463, 14.881], [4.983, 4.864, 19.176], [2.199, 7.859, 14.586], [4.857, 4.488, 15.032], [2.212, 5.767, 14.801], [6.803, 5.423, 20.071], [4.947, 8.139, 23.208], [1.446, 2.89, 23.21], [-0.305, 9.435, 23.585], [5.171, 8.912, 19.572], [3.553, 10.616, 19.966], [1.026, 2.132, 19.032], [8.446, 1.414, 21.819], [2.62, 6.897, 18.233], [4.944, 9.387, 21.623], [1.739, 10.577, 19.065], [6.533, 10.74, 19.935], [4.947, 6.664, 21.817], [3.882, 3.017, 19.101], [6.693, 9.436, 23.582], [3.602, 4.907, 17.46], [6.696, 4.186, 23.584], [3.091, 0.913, 17.647], [-0.307, 4.186, 23.581], [-0.304, 5.554, 22.107], [8.447, 8.139, 23.21], [8.447, 6.666, 21.82], [-0.24, 10.484, 19.914], [9.823, 1.851, 17.855], [7.939, 3.762, 19.807], [8.464, 9.325, 15.452], [1.184, 2.327, 12.802], [6.097, 8.261, 15.81], [4.452, 7.163, 19.049], [7.015, 4.324, 15.907], [0.738, 7.848, 15.909], [-0.008, 5.081, 15.822], [2.641, 10.011, 14.783], [6.643, 2.226, 14.563], [3.684, 5.44, 15.752], [6.258, 5.755, 17.662], [1.441, 4.036, 12.632], [8.605, 1.011, 14.339], [6.52, 6.49, 14.566], [5.247, 9.81, 17.848], [1.848, 8.67, 18.534], [0.594, 10.764, 16.964], [7.565, 7.197, 12.184], [0.989, 8.229, 13.036], [7.348, 5.79, 13.182], [3.624, 7.208, 16.337]]}, "run_times": ["melt and quench of 2 cells with the learned potential PET-MAD, 64 runs (166 atoms): 2,904 to 7,029 s each on 4 vCPUs (AMD EPYC, Intel Xeon).", "r²SCAN relaxation, 128 runs (166 atoms): 100 to 1,535 s each on 16 vCPUs (AMD EPYC, Intel Xeon).", "HSE06 single point, 4 runs (166 atoms): 404 to 807 s each on 16 vCPUs (AMD EPYC, Intel Xeon)."]}